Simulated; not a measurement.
{"formula": "Al2Si4O11", "space_group": "P-1", "property": "phonon spectrum", "method": {"name": "harmonic phonons by finite displacements in r²SCAN+rVV10", "program": "The DFT code for the forces and phonopy 4.13 for the dynamical matrices, with our own scripts for the force constants, their interpolation and the sums", "known_error": "In our tests of r²SCAN on insulators without moments, the highest optical frequency at Γ, without any longitudinal shift, was typically 1.3% from the measured one (91 crystals) and the entropy at 298 K 1.2% (62), with nine in ten within about 6 and 4%, but one soft polar mode was 30% too low. Those tests had phonopy's usual interpolation, and not this one, which hasn't been tested against measurement. It's least sure for the softest sound waves, which it can make too stiff or too soft, and so for the displacements, above all in layers, chains or molecules."}, "notes": ["The force constants are from frozen waves at 12 distinct wavevectors, on a superlattice that is at least 10 Å across.", "The LO–TO splitting is from Born charges and ε∞ found by perturbation theory with r²SCAN.", "The optical frequencies at Γ are without the shift of the longitudinal modes.", "The sums over the modes are given whether or not the crystal survives to each temperature, and leave out anharmonicity and thermal expansion.", "An instability between the calculated wavevectors could be missed, as could a weak one to a uniform strain.", "The Debye temperature is that of a Debye spectrum with the same mean frequency, and can lie far from the usual one, which rests on the sound waves.", "Wavevectors q are in the reciprocal axes of the conventional cell.", "The remaining notes are on the crystal's structure and ground state.", "The gap in r²SCAN+rVV10 is typically 20 to 30% too narrow, by our tests."], "caution": "Some of these results are doubtful; see the notes after them.", "values": {"has_imaginary_modes": false, "highest_frequency_cm-1": 1253, "optical_frequencies_at_gamma_cm-1": [79, 96, 100, 137, 153, 170, 195, 209, 219, 250, 293, 301, 306, 351, 356, 369, 383, 397, 405, 405, 419, 432, 446, 458, 480, 504, 559, 568, 624, 655, 666, 704, 730, 795, 804, 836, 840, 872, 940, 969, 1033, 1035, 1050, 1052, 1090, 1099, 1133, 1136], "highest_longitudinal_frequency_at_gamma_cm-1": 1253, "frequencies_at_zone_boundary_cm-1": {"q = (0, 0, 1/2)": [26, 41, 57, 75, 89, 91, 146, 146, 174, 198, 211, 218, 238, 295, 298, 313, 346, 363, 370, 385, 391, 403, 410, 419, 437, 456, 479, 502, 504, 560, 571, 623, 656, 666, 703, 734, 804, 807, 836, 839, 872, 969, 1033, 1035, 1051, 1051, 1070, 1091, 1099, 1133, 1136], "q = (1/2, 0, 1/2)": [43, 103, 114, 130, 170, 178, 214, 222, 238, 244, 272, 287, 296, 303, 309, 312, 333, 345, 347, 357, 374, 391, 392, 394, 431, 439, 492, 520, 524, 575, 588, 637, 652, 663, 671, 722, 750, 763, 813, 816, 904, 906, 992, 1018, 1053, 1054, 1099, 1131, 1147, 1176, 1189], "q = (1/2, 1/2, 0)": [44, 51, 109, 112, 195, 196, 213, 223, 251, 264, 269, 281, 281, 310, 324, 325, 336, 340, 345, 348, 349, 377, 378, 401, 434, 439, 450, 497, 514, 563, 572, 600, 660, 687, 704, 731, 735, 747, 846, 846, 894, 916, 981, 1016, 1031, 1033, 1114, 1123, 1141, 1188, 1227], "q = (1/2, 1/2, 1/2)": [45, 54, 105, 116, 187, 204, 212, 225, 244, 266, 272, 282, 282, 309, 322, 324, 338, 341, 346, 349, 349, 376, 383, 398, 437, 441, 445, 496, 517, 564, 575, 600, 660, 681, 694, 726, 744, 754, 843, 847, 899, 919, 982, 1012, 1031, 1033, 1115, 1120, 1137, 1208, 1210], "q = (0, 1/2, 1/2)": [50, 96, 112, 132, 171, 182, 215, 224, 234, 244, 272, 278, 298, 301, 312, 318, 327, 345, 350, 362, 377, 390, 390, 393, 434, 435, 494, 520, 522, 572, 593, 632, 654, 665, 670, 712, 753, 758, 817, 820, 901, 914, 1001, 1005, 1055, 1056, 1104, 1131, 1135, 1179, 1189], "q = (0, 1/2, 0)": [52, 92, 114, 131, 171, 175, 212, 220, 249, 251, 269, 287, 295, 299, 303, 314, 333, 343, 350, 356, 376, 390, 394, 395, 431, 436, 494, 522, 524, 572, 594, 629, 660, 666, 671, 719, 740, 768, 816, 820, 891, 906, 1005, 1010, 1054, 1056, 1113, 1117, 1134, 1183, 1192], "q = (1/2, 0, 0)": [67, 86, 107, 134, 164, 186, 215, 222, 242, 247, 272, 282, 296, 301, 305, 320, 330, 346, 350, 357, 377, 390, 391, 392, 436, 436, 493, 521, 522, 569, 595, 622, 663, 669, 675, 714, 740, 774, 813, 814, 898, 907, 996, 1017, 1053, 1053, 1110, 1114, 1150, 1178, 1191]}, "dispersion_cm-1": {"(ζ, 0, 0)": {"ζ = 0": [0, 0, 0, 82, 96, 100, 137, 153, 170, 195, 209, 219, 250, 293, 301, 317, 351, 356, 369, 383, 397, 405, 413, 421, 432, 458, 466, 498, 504, 559, 624, 626, 660, 666, 704, 735, 795, 804, 836, 840, 873, 941, 969, 1035, 1044, 1052, 1090, 1090, 1120, 1136, 1202], "ζ = 1/4*": [53, 84, 93, 113, 154, 154, 160, 193, 210, 228, 238, 245, 277, 288, 298, 310, 315, 327, 364, 384, 392, 410, 411, 414, 430, 454, 486, 500, 529, 539, 607, 628, 657, 678, 696, 720, 776, 792, 814, 819, 885, 922, 979, 1048, 1050, 1052, 1083, 1110, 1134, 1157, 1199], "ζ = 1/2": [67, 86, 107, 134, 164, 186, 215, 222, 242, 247, 272, 282, 296, 301, 305, 320, 330, 346, 350, 357, 377, 390, 391, 392, 436, 436, 493, 521, 522, 569, 595, 622, 663, 669, 675, 714, 740, 774, 813, 814, 898, 907, 996, 1017, 1053, 1053, 1110, 1114, 1150, 1178, 1191]}, "(0, ζ, 0)": {"ζ = 0": [0, 0, 0, 82, 96, 100, 137, 153, 170, 195, 209, 219, 250, 293, 301, 314, 351, 357, 369, 383, 397, 405, 414, 421, 436, 458, 459, 495, 504, 559, 624, 626, 660, 666, 704, 734, 796, 804, 836, 840, 873, 940, 969, 1035, 1048, 1052, 1088, 1090, 1119, 1136, 1202], "ζ = 1/4*": [51, 83, 91, 113, 150, 159, 162, 194, 206, 232, 237, 245, 278, 284, 297, 311, 316, 328, 365, 389, 389, 405, 412, 415, 427, 457, 486, 496, 530, 539, 609, 631, 656, 678, 696, 720, 774, 787, 818, 824, 882, 921, 981, 1047, 1053, 1053, 1083, 1111, 1128, 1158, 1201], "ζ = 1/2": [52, 92, 114, 131, 171, 175, 212, 220, 249, 251, 269, 287, 295, 299, 303, 314, 333, 343, 350, 356, 376, 390, 394, 395, 431, 436, 494, 522, 524, 572, 594, 629, 660, 666, 671, 719, 740, 768, 816, 820, 891, 906, 1005, 1010, 1054, 1056, 1113, 1117, 1134, 1183, 1192]}, "(0, 0, ζ)": {"ζ = 0": [0, 0, 0, 80, 96, 100, 139, 153, 170, 195, 209, 220, 250, 293, 301, 315, 351, 356, 369, 383, 397, 405, 407, 420, 434, 458, 480, 499, 504, 559, 570, 624, 655, 666, 704, 734, 804, 808, 836, 840, 872, 969, 1032, 1035, 1050, 1052, 1071, 1090, 1099, 1133, 1136], "ζ = 1/4*": [19, 28, 40, 76, 93, 97, 141, 151, 172, 197, 210, 219, 244, 294, 299, 314, 349, 359, 370, 384, 394, 404, 409, 420, 435, 457, 480, 501, 504, 560, 570, 623, 656, 666, 704, 734, 804, 807, 836, 840, 872, 969, 1032, 1035, 1050, 1051, 1071, 1091, 1099, 1133, 1136], "ζ = 1/2": [26, 41, 57, 75, 89, 91, 146, 146, 174, 198, 211, 218, 238, 295, 298, 313, 346, 363, 370, 385, 391, 403, 410, 419, 437, 456, 479, 502, 504, 560, 571, 623, 656, 666, 703, 734, 804, 807, 836, 839, 872, 969, 1033, 1035, 1051, 1051, 1070, 1091, 1099, 1133, 1136]}}, "density_of_states": {"bin_width_cm-1": 100, "percent_of_modes": [4, 10, 14, 16, 10, 7, 7, 6, 6, 4, 7, 8, 1]}, "mean_frequency_cm-1": 549, "mean_frequency_by_element_cm-1": {"Al": 466, "Si": 605, "O": 543}, "debye_temperature_of_the_mean_frequency_K": 1052, "widest_gap_cm-1": 16, "branch_groups": [{"branches": 40, "range_cm-1": [0, 856], "kinetic_energy_percent": {"O": 62, "Si": 24, "Al": 14}}, {"branches": 11, "range_cm-1": [872, 1253], "kinetic_energy_percent": {"O": 75, "Si": 22}}], "zero_point_energy_meV_per_atom": 102.0, "vibrational_free_energy_meV_per_atom": {"50 K": 102, "100 K": 101, "200 K": 96, "298 K": 85, "600 K": 23, "1000 K": -109}, "vibrational_entropy_J_per_K_mol_atoms": {"50 K": 0.7, "100 K": 2.7, "200 K": 8.0, "298 K": 13.1, "600 K": 25.8, "1000 K": 37.2}, "isochoric_heat_capacity_J_per_K_mol_atoms": {"50 K": 1.5, "100 K": 4.8, "200 K": 10.8, "298 K": 14.9, "600 K": 21.0, "1000 K": 23.3}, "isochoric_specific_heat_at_298_K_J_per_g_K": 0.741, "mean_on_site_force_constant_N_per_m": {"Al": 427, "Si": 773, "O": 391}, "rms_displacement_along_one_axis_at_298_K_Å": {"Al": 0.073, "Si": 0.071, "O": 0.097}, "rms_displacement_along_one_axis_at_0_K_Å": {"Al": 0.044, "Si": 0.041, "O": 0.058}, "rms_displacement_by_axis_at_298_K_Å": {"Al": {"a": 0.071, "b": 0.07, "c": 0.078}, "Si": {"a": 0.071, "b": 0.07, "c": 0.073}, "O": {"a": 0.098, "b": 0.096, "c": 0.102}}}, "structure": {"cell": {"a": 5.182, "b": 5.189, "c": 9.364, "alpha": 85.86, "beta": 79.27, "gamma": 61.36}, "sites": [["Al", "2i", 0.1879, 0.1873, -0.0002], ["Si", "2i", 0.2324, 0.5103, 0.7021], ["Si", "2i", 0.4129, 0.137, 0.2993], ["O", "1a", 0, 0, 0], ["O", "2i", 0.0613, 0.2812, 0.3687], ["O", "2i", 0.1163, 0.4895, 0.8749], ["O", "2i", 0.3998, 0.1813, 0.6319], ["O", "2i", 0.461, 0.6432, 0.6755], ["O", "2i", 0.449, 0.0757, 0.1259]], "relaxed_in": "r²SCAN+rVV10", "starting_structure": "a measured one from the Crystallography Open Database"}, "ground_state": {"method": "r²SCAN+rVV10", "program": "dft", "energy_above_hull_meV_per_atom": 56, "magnetic_order": "none"}, "notes_on_the_results": {"notes": ["For the interpolation, each force constant, apart from the dipoles' part, which is summed by Ewald's method, is shared among its pair's periodic images, with weights that fall as the seventh power of their distance, and the shares are then adjusted to meet Born and Huang's conditions of rotational invariance and zero stress. That leaves the modes at the superlattice's own wavevectors as they were calculated.", "The zone's boundary is listed only where a wave doubles the cell. The softest mode there has 52% of its kinetic energy on O, 32% on Si and 17% on Al, and moves the atoms mostly along a. O moves furthest.", "The displacements are rough, since they rest on long waves that slide layers, chains or molecules past one another.", "The dispersion's lines are in the reciprocal axes of the conventional cell, and run from Γ up to the wave that doubles the primitive cell. A point with * is interpolated, which is least sure for the lowest branches, and can make a real mode imaginary, or an imaginary one real. At ζ = 0 the longitudinal modes have their shift for that direction."]}, "run_times": {"this_property": ["r²SCAN+rVV10 single point, 348 runs: from 6 s (17 atoms, 64 k-points) to 37 s (68 atoms, 16 k-points) on 16 vCPUs (AMD EPYC), summing to 88 min.", "r²SCAN DFPT permittivity and Born charges with their ground state (17 atoms, 60 k-points, further k-points of its own for the field's response): 35 s on 16 vCPUs (Intel Xeon).", "phonopy, phonon spectrum and thermal properties from given force constants (17 atoms): 8 s on 4 vCPUs (AMD EPYC).", "phonopy, phonon spectrum and thermal properties from given force constants (17 atoms): 79 s on 1 vCPU (Intel Xeon).", "phonopy, phonon density of states from given force constants (17 atoms): 30 s on 1 vCPU (Intel Xeon).", "phonopy, phonon dispersion from given force constants (17 atoms): 1 s on 1 vCPU (Intel Xeon).", "Together these used 24 vCPU-hours."]}}